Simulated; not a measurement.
{"material": "amorphous Bi₆₀Te₄₀ oxide", "family": "optical oxide films and glasses", "design": {"base": "Bi", "second": "Te", "second_percent": 40, "third": null, "third_percent": 0, "fourth": null, "fourth_percent": 0}, "nominal_atomic_percent": {"Bi": 22.22, "O": 62.96, "Te": 14.81}, "method": "One cell of this glass, which learned potentials quenched from the melt and DFT then relaxed. One cell's values scatter about the glass's. Springs kept the hot anions from pairing. So fast a quench leaves more disorder than a real glass has, and the composition may really crystallise or unmix. VASP then calculated the cells in r²SCAN+rVV10 at one k-point, without spin. A cell counts as relaxed if no force is over 0.15 eV/Å. A learned potential proposes how the ions follow a strain or a field, and directions in which it slides are pinned. That can leave one cell's modulus a fifth too high. The moduli are Voigt's averages, an upper bound. Neighbours are counted within 1.32 times the cation's usual distance to its three nearest anions, and their means are over the cations. The mean bond length averages each kind of bond's median. The formation energy is from the elements' crystals and molecules, whose runs had their own cutoff and k-meshes, with no correction. The electrons' responses are plain r²SCAN's. ε∞ and the Born charges are from our DFT code, by perturbation theory on a 3×3×3 mesh, and the ions' part of κ from its r²SCAN+rVV10 forces at one k-point. For the charges and the ions' part, our DFT code first relaxed each cell's atoms and volume again, in r²SCAN+rVV10. ε∞, the other values and any relaxed structure shown are of the cells as VASP had relaxed them. The spectrum is VASP's, of independent electrons on a 2×2×2 mesh, with the empty bands raised by HSE06's shift. Tauc's line is fitted where α is 30,000 to 200,000 per cm, and no gap is given where it ends well below the cells' lowest transitions. The index is at 633 nm, from our DFT code's ε∞, with that spectrum's dispersion.", "check_against_measurements": {"summary": "Against measurements on dense films and bulk glasses of oxides and oxynitrides, this method's mean error, and its root-mean-square error in a change, were: density 1% low and 5% (45 cases); Young's modulus 18% low and 21% (29 cases); index 1% high and 3% (34 cases); dielectric constant κ 3% low and 37% (76 cases); Tauc gap 13% low and 23% (31 cases, and 1 with no value). Over amorphous materials of all sorts, they were 1% high and 2% for 50 bond lengths, and 1% high and 13% for 53 coordination numbers. No formation energy or thermal conductivity was compared. Those cases had ε∞, the Born charges and the forces from VASP, so the index and κ with our DFT code's haven't been compared with measurements.", "properties": {"density": {"bar": "met", "least_change_taken_as_resolved": "12%"}, "Young's modulus": {"bar": "missed, with an error in a change of 21% (23% among films), against a bar of 11% and 64% for predicting no change", "least_change_taken_as_resolved": "26%"}, "refractive index": {"bar": "missed, with an error in a change of 4.1% among films, against a bar of 3.5% and 19% for predicting no change", "least_change_taken_as_resolved": "7%"}, "dielectric constant κ": {"bar": "missed, with an error in a change of 37% (45% among films), against a bar of 15% and 90% for predicting no change", "least_change_taken_as_resolved": "57%"}, "Tauc gap": {"bar": "missed, with an error in a change of 23%, against a bar of 9% and 39% for predicting no change", "least_change_taken_as_resolved": "26%"}, "mean bond length": {"bar": "missed, with an error in a change of 2.7% among films, against a bar of 2% and 22% for predicting no change", "least_change_taken_as_resolved": "4%"}, "mean coordination number": {"bar": "missed, with an error in a change of 13% (15% among films), against a bar of 10% and 69% for predicting no change", "least_change_taken_as_resolved": "17%"}}}, "atoms_in_the_cell": {"Bi": 22, "O": 63, "Te": 15}, "density_g_per_cm3": 7.225, "youngs_modulus_gpa": null, "mean_coordination": 4.649, "mean_bond_length_angstrom": 2.188, "formation_energy_ev_per_atom": -1.234, "static_dielectric_constant": 23.06, "refractive_index": 2.271, "tauc_gap_ev": 3.621, "bulk_modulus_gpa": null, "shear_modulus_gpa": null, "electronic_dielectric_constant": 4.819, "hse06_gap_between_levels_at_gamma_ev": 3.674, "failures": [], "structure_from_the_learned_potential": {"cubic_cell_side_angstrom": 12.014, "positions_angstrom": {"Bi": [[11.087, 6.586, 6.828], [5.252, 4.019, 3.583], [0.975, 6.554, 10.382], [4.582, 2.3, 7.033], [7.796, 0.249, 6.79], [11.244, 4.918, 1.582], [7.424, 7.664, 0.122], [1.804, 4.302, 7.823], [4.3, 8.837, 10.126], [9.282, 5.307, 9.919], [9.956, 9.128, 4.23], [9.051, 10.728, 0.803], [1.742, 4.507, 4.182], [3.888, 6.499, 6.249], [6.968, 10.856, 9.83], [3.868, 7.007, 1.537], [7.899, 6.172, 4.29], [4.367, 5.292, 10.099], [10.028, 0.513, 9.502], [0.283, 0.227, 0.635], [2.605, 3.57, 0.747], [4.597, 10.503, 6.729]], "O": [[0.338, 8.33, 9.172], [9.506, 7.16, 5.175], [10.246, 0.438, 0.312], [1.32, 5.207, 1.834], [11.815, 9.626, 2.959], [2.959, 10.115, 1.674], [4.604, 3.183, 11.571], [1.935, 2.455, 5.18], [7.582, 8.729, 9.814], [3.915, 4.695, 5.079], [2.324, 4.594, 10.005], [3.362, 3.464, 2.741], [10.963, 7.215, 1.81], [8.075, 4.776, 0.501], [4.626, 1.729, 4.7], [11.553, 4.517, 5.612], [3.305, 1.223, 9.614], [2.731, 0.889, 0.87], [6.404, 3.02, 6.24], [11.405, 9.266, 5.766], [5.333, 7.468, 11.938], [3.091, 7.2, 9.794], [9.595, 5.292, 7.766], [11.898, 3.335, 3.194], [7.082, 9.717, 0.241], [7.111, 10.601, 3.38], [5.539, 0.467, 7.363], [7.671, 7.934, 2.367], [0.593, 0.571, 10.563], [3.88, 5.029, 7.88], [2.903, 7.486, 3.963], [7.342, 6.233, 9.235], [4.927, 0.212, 2.312], [7.359, 10.371, 7.722], [6.643, 8.171, 4.785], [10.082, 0.746, 7.185], [2.834, 9.022, 6.287], [11.464, 9.656, 0.191], [0.279, 5.602, 8.613], [2.521, 10.741, 11.035], [5.258, 5.969, 2.67], [10.328, 7.071, 10.539], [8.634, 4.121, 5.501], [10.94, 10.565, 8.239], [5.492, 3.0, 9.033], [3.672, 10.501, 8.699], [8.861, 11.003, 10.694], [7.577, 0.294, 1.186], [9.686, 4.712, 3.364], [7.947, 0.732, 8.881], [4.403, 9.952, 4.296], [6.682, 2.6, 1.94], [2.975, 11.974, 6.011], [0.111, 2.486, 0.381], [9.536, 10.99, 5.418], [9.743, 7.998, 8.054], [11.599, 4.76, 11.176], [10.189, 2.749, 10.165], [1.84, 5.879, 6.33], [6.846, 5.8, 6.389], [7.263, 2.527, 11.066], [5.36, 8.103, 8.356], [3.516, 5.426, 0.218]], "Te": [[8.142, 2.941, 0.709], [6.144, 8.935, 3.154], [7.662, 4.249, 7.121], [2.6, 9.282, 4.427], [7.301, 7.832, 8.136], [11.173, 11.191, 6.442], [3.816, 11.403, 0.673], [10.57, 8.809, 9.562], [2.177, 11.745, 9.43], [0.01, 3.0, 10.554], [2.901, 1.018, 4.416], [5.435, 1.894, 10.529], [0.255, 8.554, 1.482], [10.458, 3.408, 4.539], [6.683, 0.556, 2.821]]}}, "structure_relaxed_by_dft": {"cubic_cell_side_angstrom": 12.001, "positions_angstrom": {"Bi": [[11.104, 6.592, 6.832], [5.263, 4.024, 3.623], [0.997, 6.539, 10.369], [4.57, 2.31, 7.03], [7.818, 0.291, 6.798], [11.209, 4.853, 1.559], [7.417, 7.629, 0.113], [1.813, 4.293, 7.788], [4.312, 8.816, 10.101], [9.3, 5.308, 9.902], [9.945, 9.148, 4.253], [9.003, 10.701, 0.826], [1.746, 4.558, 4.184], [3.902, 6.538, 6.275], [6.933, 10.856, 9.806], [3.853, 7.012, 1.529], [7.876, 6.214, 4.245], [4.377, 5.264, 10.103], [10.002, 0.516, 9.565], [0.281, 0.189, 0.592], [2.583, 3.548, 0.768], [4.658, 10.501, 6.706]], "O": [[0.36, 8.325, 9.134], [9.517, 7.183, 5.144], [10.214, 0.439, 0.28], [1.3, 5.214, 1.834], [11.888, 9.369, 3.045], [2.968, 10.093, 1.656], [4.548, 3.156, 11.532], [1.989, 2.492, 5.206], [7.499, 8.7, 9.811], [3.899, 4.733, 5.087], [2.307, 4.577, 9.985], [3.358, 3.458, 2.77], [10.92, 7.133, 1.693], [7.95, 4.769, 0.527], [4.662, 1.777, 4.66], [11.553, 4.531, 5.619], [3.298, 1.211, 9.573], [2.71, 0.872, 0.861], [6.385, 3.073, 6.217], [11.374, 9.297, 5.82], [5.314, 7.423, 11.888], [3.099, 7.17, 9.744], [9.595, 5.291, 7.755], [11.899, 3.321, 3.224], [7.043, 9.696, 0.282], [7.069, 10.587, 3.397], [5.552, 0.481, 7.371], [7.703, 7.929, 2.382], [0.601, 0.512, 10.495], [3.891, 5.019, 7.872], [2.817, 7.493, 3.935], [7.336, 6.214, 9.207], [4.892, 0.178, 2.324], [7.345, 10.375, 7.701], [6.628, 8.147, 4.76], [10.076, 0.766, 7.244], [2.877, 9.01, 6.257], [11.448, 9.667, 0.293], [0.258, 5.569, 8.606], [2.544, 10.712, 10.984], [5.26, 5.995, 2.676], [10.363, 7.077, 10.52], [8.643, 4.141, 5.501], [10.887, 10.567, 8.27], [5.479, 2.997, 9.024], [3.727, 10.5, 8.672], [8.827, 10.941, 10.695], [7.559, 0.303, 1.237], [9.712, 4.714, 3.367], [7.913, 0.737, 8.917], [4.449, 9.855, 4.258], [6.587, 2.573, 1.952], [3.046, 11.984, 5.91], [0.129, 2.468, 0.323], [9.528, 11.027, 5.457], [9.743, 8.007, 8.081], [11.629, 4.754, 11.158], [10.192, 2.781, 10.141], [1.83, 5.922, 6.35], [6.847, 5.828, 6.373], [7.202, 2.504, 11.079], [5.357, 8.087, 8.29], [3.472, 5.421, 0.213]], "Te": [[8.047, 2.942, 0.732], [6.134, 8.921, 3.132], [7.651, 4.272, 7.096], [2.613, 9.294, 4.412], [7.296, 7.815, 8.123], [11.152, 11.2, 6.487], [3.817, 11.393, 0.67], [10.6, 8.817, 9.558], [2.186, 11.706, 9.385], [0.026, 3.018, 10.504], [2.932, 1.09, 4.363], [5.393, 1.876, 10.498], [0.259, 8.441, 1.462], [10.46, 3.427, 4.552], [6.636, 0.55, 2.852]]}}, "notes_on_the_results": {"why_null": "Values of youngs_modulus_gpa, bulk_modulus_gpa and shear_modulus_gpa that aren't known to be sound are left out."}, "run_times": ["r²SCAN response to a field in our DFT code, 8 runs (97 to 100 atoms): 34 to 45 s each on one H100.", "r²SCAN+rVV10 relaxation in our DFT code, 4 runs (97 to 100 atoms): 97 to 288 s each on 8 vCPUs (AMD EPYC, Intel Xeon).", "r²SCAN+rVV10 force constants in our DFT code, along moves proposed by the learned potential PET-MAD-S 1.6, 4 runs (97 to 100 atoms): 220 to 449 s each on 8 vCPUs (AMD EPYC, Intel Xeon)."]}